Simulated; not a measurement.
{"formula": "YCrO4", "space_group": "I4_122", "property": "lattice thermal conductivity", "of": {"temperature_K": 600}, "method": {"name": "the phonons' Boltzmann equation with three-phonon, four-phonon and isotope scattering but none by spins, and wave-like tunnelling between branches, on forces from r²SCAN+U", "program": "The DFT code, phono3py 4.13 and FourPhonon 1.3, with our own scripts for the force constants", "known_error": "Our test against measurement left out runs that failed such a check."}, "notes": ["Those differ slightly, which adds to the error of any difference between the runs, and can by itself fail a check.", "The forces are those of the ferromagnetic state that was calculated, at 0 K. Heat that the spins carry is left out, and so is their scattering of phonons. That scattering would lower the lattice's part, above all where the spins are disordered. In our test at 300 K, MnF₂, MnO and MnTe, and NiO and Fe₂O₃ with a U, came out at 0.7 to 1.4 times their measured conductivities, but Cr₂O₃ at 3.4 times.", "Wavevectors q are in the reciprocal axes of the conventional cell.", "The remaining notes are on the crystal's structure and ground state.", "r²SCAN+U can choose the wrong magnetic order, or give one to a crystal that really has none.", "With a U, an order of the d orbitals can distort a crystal far more than it really does."], "caution": "Some of these results are doubtful; see the notes after them.", "structure": {"cell": {"a": 7.114, "c": 6.245}, "sites": [["Y", "4a", 0, 0, 0], ["Cr", "4b", 0, 0, 0.5], ["O", "16g", 0.0049, 0.6829, 0.9237]], "relaxed_in": "r²SCAN+U (U = 1 eV on Cr)", "starting_structure": "a measured one from the Crystallography Open Database"}, "values": {"conductivity_W_per_m_K": null}, "ground_state": {"method": "r²SCAN+U", "program": "dft", "energy_above_hull_meV_per_atom": 0, "magnetic_order": "ferromagnetic"}, "notes_on_the_results": {"notes": ["The conductivity isn't settled, since the fitted force constants miss the harmonic forces by 7.6%, where the limit is 5%. That is a failure of the fit, which in a magnet or a metal can come of the electrons changing their state as the atoms move.", "The fitted force constants miss the cubic forces by 28.1%, where the limit is 25%. That is a failure of the fit, which in a magnet or a metal can come of the electrons changing their state as the atoms move. The solution itself came to 3.53 W/(m K), as a mean over directions. That and the figures below may be far off, and count as no values. The force constants were fitted to the forces in 114 randomly displaced supercells, with Born charges found by perturbation theory with PBEsol+U, on the crystal as relaxed in that, with a U of 2.8 eV on Cr.", "By direction, the solution came to 2.91 W/(m K) in the plane of a and b, and 4.78 along c.", "The heat capacity is 2.88 MJ/(m³ K). In displacements as large as classical thermal motion's, the cubic forces are 23% of the harmonic ones. The strongest bonds set that figure, which says little of a loosely held atom. Over all the modes, most of which carry little heat, the phonons' widths are on average 4.7% of their frequencies. Four-phonon collisions make 15% of the scattering of those that carry the heat.", "Half of the heat is carried by phonons below 84 cm⁻¹, and nine tenths below 249, in a spectrum that reaches 942 and whose widest gap runs from 444 to 723. Half is carried by free paths of over 7.1 nm, in modes that hold 1.9% of the heat capacity. Half is carried by phonons that are faster than 3.4 km/s, and half by those that live longer than 2.0 ps. These medians follow whichever modes still carry the heat, so more scattering can raise them.", "By frequency, in steps of 100 cm⁻¹ from zero, the shares of the heat are 60, 27, 4, 3, 0, 0, 0 and 3%, with 3% above 800. By branch, counted from the lowest at each wavevector, the first 6 carry 27, 24, 18, 2, 3 and 2%, and the other 30 together 25%.", "These are the 8 modes with the largest shares of the heat on this mesh of 686 wavevectors, each with its number of equivalent wavevectors, its frequency, speed and lifetime, and their joint share: branch 3 at q = (1/7, 0, 1/7), ×8, 76 cm⁻¹, 7.4 km/s, 4.1 ps, 3.9%; branch 3 at q = (1/7, 0, 0), ×4, 49 cm⁻¹, 7.0 km/s, 6.7 ps, 3.0%; branch 2 at q = (1/7, 0, 0), ×4, 23 cm⁻¹, 3.3 km/s, 24 ps, 2.4%; branch 3 at q = (1/7, 1/7, 1/7), ×8, 83 cm⁻¹, 7.0 km/s, 3.3 ps, 2.4%; branch 3 at q = (0, 0, 1/7), ×2, 65 cm⁻¹, 8.4 km/s, 6.2 ps, 2.4%; branch 2 at q = (1/7, 0, 1/7), ×8, 46 cm⁻¹, 4.5 km/s, 6.4 ps, 2.2%; branch 1 at q = (1/7, 0, 1/7), ×8, 29 cm⁻¹, 3.1 km/s, 12 ps, 2.1%; branch 3 at q = (1/7, 1/7, 0), ×4, 58 cm⁻¹, 5.9 km/s, 6.6 ps, 1.8%. The modes nearest Γ also stand for the longer waves that the mesh misses, so their shares, and those of the lowest frequencies, depend on the mesh.", "It would be 21% higher without four-phonon scattering, the same with one isotope of each element, and the same by relaxation times. Tunnelling between modes gives 18% of it, or 0.64 W/(m K), which is left out of the shares of the heat above. Our own correction for the longest sound waves, which phono3py's mesh samples poorly, gives 9% of the conductivity. In grains of 100 nm, whose walls scatter every phonon, it is 3.13 W/(m K), or 89% as much. Of the heat in those grains, tunnelling aside, half is carried below 93 cm⁻¹ and nine tenths below 286, and the lowest three branches carry 64%. With the bulk crystal's tunnelling, the conductivity within such a grain is 2.56 W/(m K) along a, 2.56 along b and 4.26 along c. Tunnelling isn't calculated again for the mean values without four-phonon scattering, with one isotope of each element and in grains, but is held at 0.64 W/(m K).", "By the fitted force constants, the lowest optical mode at Γ is 93 cm⁻¹, moving the atoms mostly perpendicular to c, with 100% of its kinetic energy on O; and the lowest mode of the waves that double the cell, at the zone-boundary point q = (0, 0, 1), is 62 cm⁻¹, moving the atoms mostly perpendicular to c, with 49% of its kinetic energy on Y, 27% on Cr and 25% on O.", "At 600 K its phonons are strongly damped. Heat then also shifts their frequencies, which is left out, and can change the value by a third or more.", "A separate calculation of its harmonic spectrum, by frozen waves, found no imaginary mode at its own wavevectors.", "The remaining notes are on the crystal's structure and ground state.", "The crystal's structure is within 0.1 Å of space group I4_1/amd.", "The crystal's relaxation began in space group I4_1/amd with 12 atoms in the primitive cell, and didn't keep that symmetry.", "In our tests on oxides of tetravalent or pentavalent Cr, so narrow a gap in r²SCAN with a U was typically a quarter of HSE06's. So it may be several times too narrow, though the only one that we could set against measurement was too wide."]}, "run_times": {"this_property": ["Drawing of randomly displaced supercells: 2 s on 4 vCPUs (Intel Xeon).", "r²SCAN+U single point, 119 runs (spin-polarised): from 57 s (36 atoms, 45 k-points) to 10 min (48 atoms, 50 k-points) on 16 vCPUs, summing to 6.2 h.", "r²SCAN+U single point (36 atoms, 45 k-points, spin-polarised): 13 min on 16 vCPUs (AMD EPYC).", "r²SCAN+U single point, 2 runs (60 atoms, 32 k-points, spin-polarised): 31 to 32 min each on 32 vCPUs (AMD EPYC).", "r²SCAN+U single point, with its SCF unconverged, 2 runs (60 atoms, 32 k-points, spin-polarised): 15 to 16 min each on 16 vCPUs (AMD EPYC).", "PBEsol+U single point, 5 runs (12 atoms, spin-polarised): from 8 s (32 k-points, light settings) to 20 s (256 k-points) on 4 vCPUs (AMD EPYC), summing to 59 s.", "PBEsol+U search for the lowest filling of the orbitals, 2 runs (12 atoms, 3×3×3 k-mesh, spin-polarised, light settings): 7 to 54 s each on 4 vCPUs (AMD EPYC).", "PBEsol+U relaxation (12 atoms, 5×5×5 k-mesh, spin-polarised, 7 steps): 27 s on 4 vCPUs (AMD EPYC).", "PBEsol+U relaxation (12 atoms, 256 k-points, spin-polarised, 2 steps): 11 s on 16 vCPUs (AMD EPYC).", "PBEsol+U single point with band energies (12 atoms, 256 k-points, bands at 97 k-points, spin-polarised): 15 s on 16 vCPUs (AMD EPYC).", "PBEsol+U single point with band energies, 2 runs (12 atoms, 256 k-points, spin-polarised): 19 s (bands at 10 k-points) and 26 s (bands at 40 k-points) on 4 vCPUs (AMD EPYC).", "PBEsol+U DFPT permittivity and Born charges with their ground state (12 atoms, 256 k-points, 256-point k-mesh for the field's response in a reduced basis, 1,280-point k-mesh for the sum of the electric susceptibility, spin-polarised): 4.9 min on 16 vCPUs (AMD EPYC).", "phono3py and FourPhonon, phonon Boltzmann transport with three-phonon scattering and randomly sampled four-phonon processes, after a fit of force constants to given forces (12 atoms, 686 three-phonon q-points): 2.8 min on 16 vCPUs (Intel Xeon).", "Together these used 147 vCPU-hours."]}}